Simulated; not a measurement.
{"formula": "EuSe2", "space_group": "I4/mcm", "property": "relaxed structure and ground state", "method": {"name": "r²SCAN0", "program": "our DFT code", "in_general": "The crystal is relaxed with density functional theory in our DFT code, a plane-wave PAW code, using r²SCAN0, a hybrid of r²SCAN with a quarter of exact exchange, with spin. DFT starts from a learned potential's guess (PET-MAD or PET-OMat) where that lies near the starting structure, and from the starting structure too where the guess goes far. A few collinear magnetic orders are tried wherever a moment survives, and the relaxation keeps the starting symmetry unless such an order lowers it. All this is at 0 K, for perfectly ordered crystals, without zero-point energy, spin–orbit coupling, a Hubbard U or long-range dispersion forces. Here r²SCAN relaxes each crystal first and searches its magnetic orders. r²SCAN0 then relaxes it again on a coarser k-mesh, and its energy is corrected to the usual mesh by the change that r²SCAN shows between the two. In HSE06, where we tested it, that leaves an error of about 2 meV per atom in an insulator, and up to 20 in a metal. Where both functionals give a crystal no moments and a gap of over 0.15 eV, and r²SCAN shows that the coarser mesh displaces its structure, that is corrected in the same way.", "caveats": ["With divalent europium a hybrid's gap can depend on the code. In HSE06, on the same structures of 18 such crystals, VASP's gap was 6 to about 75% narrower than that of our DFT code, with a median of 13%. The difference was mostly about 0.2 eV, so it matters most in narrow gaps. Our DFT code is probably nearer to HSE06's own result, since its all-electron and PAW gaps agreed within 3% in three such crystals, though no independent code has confirmed that."]}, "notes": ["Eu's 4f electrons are in the valence. Functionals often place such levels poorly, and we haven't tested r²SCAN0 on them."], "values": {"volume_Å3_per_atom": 26.97, "density_g_per_cm3": 6.36, "formation_energy_eV_per_atom": -1.63, "band_gap_eV": 2.1, "least_direct_gap_eV": 2.69, "magnetic_order": "antiferromagnetic", "net_spin_moment_μB_per_formula_unit": 0.0, "largest_atomic_spin_moment_μB": 6.95}, "structure": {"cell": {"a": 6.413, "c": 7.868}, "sites": [["Eu", "4a", 0, 0, 0.25], ["Se", "8h", 0.1309, 0.6309, 0]], "relaxed_in": "r²SCAN0", "starting_structure": "a calculated one from the Alexandria database", "before_relaxation": {"space_group": "I4/mcm", "cell": {"a": 6.371, "c": 7.768}, "sites": [["Eu", "4a", 0, 0, 0.25], ["Se", "8h", 0.1379, 0.6379, 0]]}}, "notes_on_the_results": {"notes": ["Relaxed EuSe₂: space group I4/mcm, 6 atoms in the primitive cell, 26.97 Å³ per atom, 6.36 g/cm³", "Neighbours: Eu has 8 Se at 3.19 Å [distorted EuSe₈ square antiprism]. Se has 1 Se at 2.37 Å and 4 Eu at 3.19 Å. The shortest Eu–Eu distance is 3.93 Å.", "Formation energy: −1.630 eV per atom, from distorted bcc Eu (space group Cmme, antiferromagnetic in the lowest state that our search found in r²SCAN0) and trigonal Se (space group P3_121).", "Magnetism: antiferromagnetic, with no net moment. Spins are parallel out to 3.93 Å, and opposed in all of the Eu–Eu pairs at 4.53 Å and in all at 6.00 Å. The spins form alternating (100) layers, 3.2 Å apart. The pairs that Se bridges at over 140° are Eu–Se–Eu at 6.00 Å (140°), all opposed. The moments within atomic spheres, whose radii are about 0.4 of each atom's shortest bond and so grow with it, are Eu ±6.95 μB. r²SCAN's lowest order has no gap, so the orders were also searched in r²SCAN with a U, and its best with opposed spins was then relaxed in r²SCAN0, as were parallel spins. In r²SCAN0 it lies 2.0 meV per Eu below them. In r²SCAN itself, the best order with opposed spins lies 1.1 meV per Eu above parallel spins.", "r²SCAN had relaxed the crystal to 26.12 Å³ per atom.", "Band gap (r²SCAN0): 2.10 eV, indirect. The least direct gap is 2.69 eV. That is in the zone of the magnetic cell, which is twice as large as the crystal's primitive cell and folds its bands. On this structure r²SCAN's gap is 0.15 eV, and its least direct gap is 0.29 eV."]}, "run_times": {"this_calculation": ["The learned potential PET-OMat, first guess at the structure, which DFT may not use (6 atoms): 10 s on 4 vCPUs (AMD EPYC).", "Our DFT code, r²SCAN single point, 13 runs (spin-polarised): from 7 s (6 atoms, 192 k-points, light settings) to 22 s (12 atoms, 96 k-points, light settings) on 4 vCPUs (AMD EPYC), summing to 2.9 min.", "Our DFT code, r²SCAN single point, 5 runs (12 atoms, spin-polarised): from 10 s (256 k-points) to 27 s (288 k-points) on 16 vCPUs, summing to 96 s.", "Our DFT code, r²SCAN relaxation (6 atoms, 7×7×7 k-mesh, spin-polarised, 6 steps): 9 s on 16 vCPUs (AMD EPYC).", "Our DFT code, r²SCAN+U single point, 11 runs (spin-polarised): from 7 s (12 atoms, 36 k-points, light settings) to 16 s (12 atoms, 128 k-points) on 4 vCPUs (AMD EPYC), summing to 1.9 min.", "Our DFT code, r²SCAN+U single point (12 atoms, 64 k-points, spin-polarised, light settings): 17 s on 16 vCPUs (AMD EPYC).", "Our DFT code, r²SCAN0 single point, 2 runs (spin-polarised): 38 s (12 atoms, 32 k-points) and 59 s (6 atoms, 128 k-points) on 16 vCPUs.", "Our DFT code, r²SCAN0 single point, 2 runs (12 atoms, 64 k-points, spin-polarised): 40 to 41 s each on 32 vCPUs (AMD EPYC).", "Our DFT code, PBEsol+U single point, 6 runs (spin-polarised): from 4 s (6 atoms, 16 k-points) to 6 s (12 atoms, 8 k-points) on 4 vCPUs (AMD EPYC), summing to 31 s.", "Our DFT code, PBEsol+U search for the lowest filling of the orbitals, 3 runs (spin-polarised, light settings): from 6 s (6 atoms, 16 k-points) to 15 s (12 atoms, 8 k-points) on 4 vCPUs (AMD EPYC), summing to 33 s.", "Our DFT code, r²SCAN0 single point (6 atoms, 128 k-points, spin-polarised): 1.9 min on 16 vCPUs (Intel Xeon).", "Our DFT code, r²SCAN0 single point, 2 runs (12 atoms, 64 k-points, spin-polarised): 3.4 to 4.6 min each on 32 vCPUs.", "Our DFT code, r²SCAN0 relaxation, 2 runs (12 atoms, 64 k-points, spin-polarised, 6 steps): 1.9 to 4.5 min each on 32 vCPUs.", "Our DFT code, r²SCAN0 relaxation (6 atoms, 128 k-points, spin-polarised, 6 steps): 3.4 min on 16 vCPUs (AMD EPYC).", "Our DFT code, r²SCAN single point with band energies, 3 runs (12 atoms, 256 k-points, spin-polarised): from 10 s (bands at 22 k-points) to 23 s (bands at 62 k-points) on 16 vCPUs, summing to 48 s.", "Our DFT code, r²SCAN0 single point with band energies (12 atoms, 32 k-points, bands at 1 k-point, spin-polarised): 71 s on 16 vCPUs (Intel Xeon).", "Together these used 12 vCPU-hours."]}}